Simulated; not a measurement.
{"formula": "EuTl2", "space_group": "P6_3/mmc", "property": "electric field gradients and quadrupole couplings", "method": {"name": "r²SCAN", "program": "dft", "known_error": "In our tests on 74 crystals, none a known magnet or with a U, 83 quadrupole couplings lay typically 10% from the measured ones, but small ones can be far off, and in four salts with nearly degenerate d orbitals Fe's Mössbauer splittings were mostly 1.6 to 3 times too large."}, "notes": ["Spin–orbit coupling is left out, which can move the gradients at and beside Eu and Tl. In our tests it moved some heavy elements' by next to nothing, and Bi's in Bi₂Se₃ by over half.", "The gradients are those of the magnetic state, whose order, uneven filling of the orbitals or slight distortion can give a site a gradient or an asymmetry that the structure's symmetry forbids.", "The remaining notes are on the crystal's structure and ground state.", "r²SCAN puts Eu's filled 4f levels too high, which narrows the gap of a compound of divalent Eu or closes it, and its volume can be 5% too small.", "r²SCAN can choose the wrong magnetic order in a metal."], "caution": "Some of these results are doubtful; see the notes after them.", "structure": {"cell": {"a": 5.083, "c": 8.076}, "sites": [["Eu", "2b", 0, 0, 0.25], ["Tl", "4f", "1/3", "2/3", 0.0487]], "relaxed_in": "r²SCAN", "starting_structure": "a measured one from the Crystallography Open Database"}, "values": {"sites": null}, "ground_state": {"method": "r²SCAN", "program": "dft", "energy_above_hull_meV_per_atom": 0, "magnetic_order": "antiferromagnetic"}, "notes_on_the_results": {"notes": ["The gradients are for atoms at rest. Vzz is the tensor's principal value of largest size, in 10²¹ V/m², and η its asymmetry. C_Q is the size of eQVzz/h, for ¹⁵¹Eu, which has spin 5/2 and Q = +903 mb (Stone, IAEA, INDC(NDS)-0833, 2021). None is given as a value, since a gradient at Eu didn't settle.", "The gradient at Eu didn't settle, since its Vzz of about −0.14 changes by 0.09 on a coarser mesh of k-points.", "Vzz at other sites: Tl +8.09.", "At another element's site that isn't called unsure, a coarser mesh of k-points may change the gradient by up to a quarter, or by 0.04 × 10²¹ V/m² where it is small.", "The remaining notes are on the crystal's structure and ground state.", "Learned potentials relaxed some other structures of this formula and put them higher, and DFT didn't calculate them, so one may still be lower.", "Spin–orbit coupling takes the ground state's density of states at the Fermi level from 0.20 to 0.26 per eV per atom."]}, "run_times": {"this_property": ["r²SCAN single point with electric field gradients, 2 runs (12 atoms, spin-polarised): 24 s (540 k-points) and 27 s (240 k-points) on 16 vCPUs (AMD EPYC)."]}}